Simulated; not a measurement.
{"formula": "EuB2O4", "space_group": "Pbcn", "property": "electronic permittivity and Born charges", "method": {"name": "HSE06 perturbation theory, with the ions held, on the structure from r²SCAN, in its magnetic order", "program": "dft", "known_error": "In our tests of HSE06 on 15 magnetic insulators, beside four in which it gave no value or didn't finish, the electronic permittivity was typically 6% from the measured one, and no crystal's mean error was much over 10%, except in two compounds of Eu, whose values were 20 and 51% too high."}, "notes": ["The indices and the reflectance, at normal incidence, hold well below the gap and above the vibrations, and the polarisability is by Clausius and Mossotti's relation. A single permittivity is a mean over directions, and the single index and the reflectance follow from the mean electronic permittivity. The principal indices are listed lowest first, and the birefringence is their spread.", "Tensors have x along a and y in the plane of a and b, and a Born tensor is that of the atom at its site's listed position, with a row for each direction of the field. An element's sites are numbered in the structure's order.", "The structure's stability wasn't tested in HSE06.", "The remaining notes are on the crystal's structure and ground state.", "r²SCAN can make the volume of a compound of divalent Eu 5% too small.", "r²SCAN puts europium's filled 4f states too high, so the real gap may be much wider than r²SCAN's.", "r²SCAN can choose the wrong magnetic order, or give one to a crystal that really has none."], "caution": "Some of these results are doubtful; see the notes after them.", "values": {"electronic_permittivity": 2.86, "refractive_index": 1.69, "principal_refractive_indices": [1.616, 1.712, 1.744], "birefringence": 0.128, "reflectance_below_the_gap": 0.066, "electronic_polarisability_Å3_per_formula_unit": 7.8, "electronic_permittivity_tensor": [[3.04, 0, 0], [0, 2.93, 0], [0, 0, 2.61]], "born_charges_e": [{"site": "Eu", "mean": 2.58, "tensor": [[2.61, 0, -0.01], [0, 2.56, 0], [-0.13, 0, 2.58]]}, {"site": "B", "mean": 2.25, "tensor": [[3.06, 0.18, 0.35], [-0.23, 2.81, 0.11], [0.32, 0.11, 0.87]]}, {"site": "O1", "mean": -1.82, "tensor": [[-2.35, -0.37, -0.25], [-0.27, -1.69, 0], [-0.18, -0.01, -1.44]]}, {"site": "O2", "mean": -1.71, "tensor": [[-2.02, 0.75, 0.13], [0.72, -2.4, 0.09], [0.15, 0.07, -0.72]]}]}, "structure": {"cell": {"a": 12.044, "b": 4.34, "c": 6.533}, "sites": [["Eu", "4c", 0, 0.2373, 0.25], ["B", "8d", 0.1944, 0.3281, 0.6271], ["O", "8d", 0.0911, 0.2329, 0.5949], ["O", "8d", 0.2111, 0.3525, 0.1479]], "relaxed_in": "r²SCAN", "starting_structure": "a measured one from the Crystallography Open Database"}, "ground_state": {"method": "r²SCAN", "program": "dft", "energy_above_hull_meV_per_atom": 11, "magnetic_order": "ferromagnetic", "kind_of_order_is_decided_in_this_method": false}, "notes_on_the_results": {"notes": ["Where the gap without exact exchange is narrow or closed, as it is here, HSE06's electronic permittivity can be far off.", "The remaining notes are on the crystal's structure and ground state.", "Going by its formulas, the lowest mixture of competing phases holds more trivalent Eu than the crystal does. r²SCAN binds that ion too weakly, and so puts the crystal too low against that mixture.", "The magnetic order is undecided, since the lowest states are too close to rank with confidence.", "The gap depends on the order: in r²SCAN and on the same k-points, another state, with opposed spins and no net moment, has a gap that is 0.09 eV wider."]}, "run_times": {"this_property": ["HSE06 single point (28 atoms, 24 k-points, spin-polarised): 58 s on 16 vCPUs (AMD EPYC).", "HSE06 DFPT permittivity and Born charges with their ground state (28 atoms, 24 k-points, further k-points of its own for the field's response, spin-polarised): 8.8 min on 32 vCPUs (Intel Xeon).", "Together these used 5.0 vCPU-hours."]}}